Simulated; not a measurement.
{"formula": "MgCu4P3", "space_group": "P4/mmm", "property": "orbital make-up of the electronic states", "method": {"name": "r²SCAN, with Löwdin's projections of the states", "program": "our DFT code", "known_error": "In our tests on 61 crystals, our DFT code and VASP agreed within 0.05 eV on a centre and 1 point on a share nine times in ten, but another choice of orbitals often changes a share by 10 to 60% of itself, and typically moves a centre by 0.1 eV, or by 0.3 for an early metal's d and 0.7 for a metal's p."}, "notes": ["Our DFT code projects the states on free atoms' orbitals, made orthogonal by Löwdin's method, and our own script averages over energy, so counts and shares are approximate.", "A shell's centre is the mean energy of the middle 80% of its filled states, over all its element's atoms, and its marks are the means around their 10% and 90% points. Its count includes its share of the bonds, so a formally empty shell has one too.", "Energies are from the Fermi level, and states are counted down to −12 eV, or −17 for P 3p. A shell may have gaps between its marks, so its centre is a mean and needn't be a level. Weight in a distant band can pull a mark far out, and the centre too.", "Densities of states are of both spins, and are converged to about 5%, except beside narrow peaks and in dips. Those at the Fermi level are averaged over about 0.1 eV, so beside a steep edge they take in its tail.", "The rest of the states lies in shells that aren't named, such as most elements' outer s, or in no orbital, as between the atoms. Most metals' empty p shells aren't projected on, so their neighbours' counts and shares take in part of that weight."], "structure": {"cell": {"a": 3.865, "c": 7.556}, "sites": [["Mg", "1a", 0, 0, 0], ["Cu", "4i", 0, 0.5, 0.31], ["P", "1b", 0, 0, 0.5], ["P", "2h", 0.5, 0.5, 0.1458]], "relaxed_in": "r²SCAN", "starting_structure": "a calculated one from the Alexandria database"}, "values": {"filled_shells": {"Cu 3d": {"electrons_per_atom": 9.7, "centre_eV": -3.75, "lower_mark_eV": -5.3, "upper_mark_eV": -2.3}, "P 3p": {"electrons_per_atom": 4.3, "centre_eV": -4.85, "lower_mark_eV": -7.9, "upper_mark_eV": -1.0}}, "states_at_the_fermi_level_per_eV_per_atom": 0.2, "mean_states_per_eV_per_atom_in_ranges_from_the_fermi_level": {"−1.5 to 0 eV": 0.35, "−0.3 to 0 eV": 0.25, "0 to 0.3 eV": 0.19, "0 to 1.5 eV": 0.22}, "shares_at_the_fermi_level_percent": {"P 3p": 55, "Cu 3d": 28, "the rest": 17}, "states_at_the_fermi_level_per_eV_per_atom_of_its_element": {"Cu 3d": 0.11, "P 3p": 0.3}}, "ground_state": {"method": "r²SCAN", "program": "our DFT code", "energy_above_hull_meV_per_atom": 77, "magnetic_order": "none"}, "notes_on_the_results": {"notes": ["Within 1.5 eV of the Fermi level the density of states, per eV and atom and averaged over about 0.1 eV, is highest (0.50) at the lower end of that range. Within 1.5 eV of the Fermi level it is lowest (0.17) at +0.60 eV."]}, "run_times": {"this_property": ["Our DFT code, r²SCAN single point with density of states (8 atoms, 405 k-points, 2,601-point k-mesh for the density of states): 32 s on 4 vCPUs (AMD EPYC)."]}}